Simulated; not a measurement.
{"material": "amorphous SiO₂/largely crystalline HfO₂ with an oxide layer of 75% Nb and 25% Sn", "family": "dipole layers between amorphous silica and largely crystalline hafnia", "design": {"dopant": "Nb", "codopant": "Sn", "share": 25}, "added_cations_1e14_per_cm2": {"Nb": 5.44, "Sn": 1.81}, "method": "Learned potentials made this structure. NEP89 quenched the two films, and PET-MAD relaxed them, and then, with every mass set to 25 u, melted the middle of the stack at 5000 K, held it at 3200 K for 4.5 ps, cooled it to 1400 K in 9 ps and then to 100 K, and relaxed it. r²SCAN at 500 eV (PAW, Γ point, dipole correction) then relaxed it for up to 12 steps, towards 0.12 eV/Å. Atoms tagged 0 stayed where the potentials put them, and those tagged 2 moved as one body. The undoped stacks' and crystalline oxides' values were calculated beforehand in the DFT code, with the same PAW files. A threshold shift is the vacuum step of a blank, which is the same stack with a layer of HfO₂, less this stack's.", "check_against_measurements": "This method missed its check: for six elements, differences between mean shifts were 0.32 V off, where 0.25 was allowed and predicting no change gives 0.44. That supports a large change's direction, and not its size. The other quantities are unchecked. No measured shift was compared for Nb. No measured shift was compared for Sn.", "limits": "There is no silicon channel, gate metal or fixed charge, and the layer was put at the interface by hand. The potentials have no explicit long-range electrostatics. PET-MAD's energies favour large dipoles more than r²SCAN's do, so it probably exaggerates differences between layers. The slab's free faces can set its gap. The melt's height is fixed by an assumed volume for each oxide, which the added thickness mostly repeats.", "note": "This is one small glass. Its step scatters from glass to glass by 0.6 to 1.2 V, depending on the layer, so only the mean of many is a prediction. A state's shares are as the DFT code divides it among the atoms, and another division would give other shares.", "zero_of_the_shifts": "The blank only adds HfO₂ to HfO₂, which should shift nothing, yet its vacuum step lies 0.26 ± 0.05 V from that of the stack with no layer, for an unknown cause. So the zero of these shifts is unsure by about that much, and those from the blank were mostly more negative than the measured ones. This layer's mean shift is negative from the blank and positive from the stack with no layer, so the calculation doesn't show which way it moves a threshold.", "threshold_shift_of_all_cells_V": {"mean": -0.261, "standard_error": 0.077, "cells": 123, "mean_from_the_stack_with_no_layer": 0.012}, "r2SCAN": {"vacuum_step_hafnia_less_silica_eV": -1.398, "slab_gap_eV": 3.277, "highest_filled_state_shares": {"O": 0.95, "Si": 0.0, "Hf": 0.04, "Nb": 0.01, "Sn": 0.0}, "lowest_empty_state_shares": {"O": 0.4, "Si": 0.0, "Hf": 0.06, "Nb": 0.42, "Sn": 0.12}, "threshold_shift_V": -0.22, "largest_force_left_eV_per_angstrom": 0.062, "dopants": {"Nb": {"effective_coordination_number": 4.77, "oxygen_bond_angstrom": 1.934, "share_of_its_oxygens_on_Si": 0.25, "share_of_its_oxygens_on_Hf": 0.54}, "Sn": {"effective_coordination_number": 4.92, "oxygen_bond_angstrom": 2.035, "share_of_its_oxygens_on_Si": 0.0, "share_of_its_oxygens_on_Hf": 0.6}}, "Si_O_Si_bridges": 43, "oxygens_on_one_Si": 10, "O_O_bonds": 0}, "structure_from_the_learned_potentials": {"cell_angstrom": [10.5, 10.5, 30.0], "elements": "O O O O O O Si Si O Si Si O Si Si O O O Si O O O O O Si O Si O O O O O O Si O O Si Si Si O Si O O O O Si O O O Si O O Si Si Si O Si O O O Si O Si O O O Si O O O Si O O O Hf O Hf O O Hf O O O O O Hf Hf O O O O O O Hf O Hf O O O O Hf O O O O O O Hf Hf Hf Hf O O Hf O O O Hf Hf O O O Hf O O O Hf Hf Hf O Hf O O O Hf Hf O O Hf O O O O O Hf O O Nb O O O Nb O Nb O O Nb O O O O O Sn Nb O O O Sn O O O Nb", "tags": "010010110101110000001111100001100101110110010101000011100010001111111111211221122212122212112112111122211112121122222122212122222121121112112111111111111111111111111111111", "positions_angstrom": [[6.141, 8.973, 7.519], [7.663, 3.44, 10.819], [9.391, 1.949, 9.279], [10.166, 5.298, 6.473], [0.987, 7.661, 10.008], [6.963, 2.756, 8.632], [8.316, 3.2, 9.363], [1.045, 2.963, 11.886], [1.742, 6.793, 5.701], [4.097, 8.753, 10.744], [8.683, 5.002, 7.079], [8.562, 0.39, 11.375], [8.526, 3.446, 12.165], [4.962, 10.104, 13.276], [5.403, 3.307, 6.674], [3.148, 7.397, 7.878], [1.824, 9.548, 8.202], [3.17, 6.574, 6.473], [3.683, 3.306, 8.652], [4.172, 9.455, 9.268], [8.246, 7.489, 13.136], [8.065, 2.249, 13.169], [9.368, 6.415, 11.054], [3.509, 3.307, 10.249], [1.22, 6.022, 14.745], [0.199, 6.823, 6.223], [8.494, 9.266, 6.795], [4.538, 7.1, 5.745], [6.724, 8.22, 5.224], [3.71, 1.743, 10.659], [3.318, 4.87, 13.582], [7.877, 6.436, 6.858], [0.592, 8.653, 8.789], [1.357, 6.053, 12.09], [10.077, 9.801, 9.273], [9.0, 0.412, 9.785], [0.333, 7.066, 11.352], [7.974, 0.623, 12.892], [7.638, 0.006, 9.033], [8.041, 6.316, 12.04], [4.248, 9.453, 14.619], [3.407, 5.007, 6.725], [8.854, 4.558, 8.653], [9.462, 7.688, 18.776], [5.357, 8.448, 6.162], [8.268, 4.871, 12.878], [4.016, 9.436, 6.504], [5.105, 9.092, 11.986], [8.147, 7.855, 6.013], [7.968, 3.675, 6.394], [6.979, 1.038, 6.686], [7.304, 10.127, 7.507], [2.921, 0.736, 11.677], [5.271, 5.797, 10.222], [3.895, 0.791, 12.972], [4.506, 4.257, 7.64], [0.11, 7.644, 7.625], [5.345, 5.358, 8.554], [6.474, 0.204, 13.357], [3.329, 9.028, 7.953], [9.567, 7.525, 5.245], [6.842, 2.643, 7.022], [6.688, 6.149, 11.048], [9.988, 3.144, 11.556], [2.772, 9.653, 11.266], [1.809, 2.304, 16.829], [4.524, 4.462, 10.836], [6.392, 3.267, 17.268], [4.324, 7.142, 10.477], [1.716, 5.233, 13.454], [5.126, 2.789, 19.185], [1.458, 1.387, 11.979], [10.401, 3.6, 24.774], [1.896, 5.886, 16.673], [10.492, 7.933, 20.943], [10.4, 10.291, 23.249], [5.15, 9.172, 22.962], [3.598, 10.423, 21.063], [5.186, 1.424, 20.76], [5.149, 6.45, 22.762], [5.15, 3.921, 22.952], [6.898, 3.601, 24.772], [3.363, 5.306, 21.125], [8.65, 9.176, 22.956], [3.447, 4.051, 19.485], [6.9, 5.039, 23.242], [10.402, 6.407, 24.714], [10.398, 1.157, 24.726], [10.107, 2.623, 20.721], [1.649, 9.171, 22.957], [10.456, 5.364, 20.749], [1.767, 8.32, 19.094], [1.649, 7.698, 24.346], [2.374, 5.733, 18.761], [5.251, 6.794, 20.589], [8.651, 3.926, 22.96], [7.075, 7.866, 20.331], [8.438, 5.28, 18.97], [8.943, 10.282, 13.893], [5.041, 1.645, 17.444], [5.157, 1.2, 22.765], [8.65, 6.453, 22.76], [3.397, 8.847, 24.776], [5.217, 0.242, 19.088], [1.682, 0.268, 19.36], [6.825, 0.119, 21.19], [6.808, 4.071, 19.368], [1.65, 2.452, 24.351], [8.81, 6.704, 20.564], [5.149, 7.7, 24.349], [6.939, 2.675, 20.849], [8.51, 10.351, 19.259], [10.402, 5.037, 23.243], [3.4, 6.404, 24.718], [1.654, 6.448, 22.76], [10.398, 8.848, 24.773], [3.4, 10.285, 23.248], [0.016, 9.408, 19.424], [6.899, 6.407, 24.717], [6.9, 8.849, 24.775], [8.651, 1.206, 22.765], [1.477, 1.724, 20.727], [1.652, 3.919, 22.956], [10.057, 10.296, 17.366], [3.401, 3.598, 24.773], [3.401, 5.037, 23.243], [8.649, 7.703, 24.344], [5.151, 2.453, 24.347], [3.402, 1.156, 24.717], [8.514, 1.337, 20.711], [1.646, 1.199, 22.768], [6.947, 5.393, 21.092], [3.102, 2.372, 17.897], [6.9, 10.291, 23.25], [10.211, 3.962, 18.991], [10.329, 0.122, 21.107], [8.055, 5.386, 16.15], [8.65, 2.453, 24.351], [1.54, 3.477, 19.634], [8.535, 2.542, 18.766], [6.904, 1.158, 24.725], [9.548, 7.726, 15.707], [3.396, 2.515, 20.95], [1.726, 6.705, 20.525], [0.991, 9.287, 14.659], [0.139, 8.328, 12.354], [3.37, 9.388, 19.434], [1.126, 3.72, 13.306], [1.99, 3.645, 10.752], [3.559, 10.019, 17.425], [2.659, 9.581, 15.767], [7.305, 7.885, 17.415], [8.832, 1.13, 17.357], [8.663, 2.188, 15.79], [4.492, 2.218, 15.614], [4.11, 4.04, 15.095], [3.941, 5.344, 16.354], [3.426, 7.85, 20.838], [6.991, 0.443, 17.266], [5.896, 4.192, 14.448], [0.051, 5.47, 17.483], [6.757, 9.275, 18.802], [8.8, 6.791, 17.127], [2.089, 3.693, 15.983], [0.327, 2.465, 17.565], [1.911, 0.926, 15.967], [7.378, 3.664, 15.58], [5.205, 5.33, 19.209], [4.955, 8.266, 19.039], [2.331, 7.877, 16.425], [9.85, 8.637, 14.023]]}, "structure_after_r2SCAN": {"cell_angstrom": [10.5, 10.5, 30.0], "elements": "O O O O O O Si Si O Si Si O Si Si O O O Si O O O O O Si O Si O O O O O O Si O O Si Si Si O Si O O O O Si O O O Si O O Si Si Si O Si O O O Si O Si O O O Si O O O Si O O O Hf O Hf O O Hf O O O O O Hf Hf O O O O O O Hf O Hf O O O O Hf O O O O O O Hf Hf Hf Hf O O Hf O O O Hf Hf O O O Hf O O O Hf Hf Hf O Hf O O O Hf Hf O O Hf O O O O O Hf O O Nb O O O Nb O Nb O O Nb O O O O O Sn Nb O O O Sn O O O Nb", "tags": "010010110101110000001111100001100101110110010101000011100010001111111111211221122212122212112112111122211112121122222122212122222121121112112111111111111111111111111111111", "positions_angstrom": [[6.141, 8.973, 7.519], [7.75, 3.439, 10.829], [9.391, 1.949, 9.279], [10.166, 5.298, 6.473], [1.055, 7.647, 9.963], [6.963, 2.756, 8.632], [8.326, 3.195, 9.35], [1.155, 2.909, 11.932], [1.742, 6.793, 5.701], [4.193, 8.736, 10.733], [8.683, 5.002, 7.079], [8.625, 0.396, 11.369], [8.647, 3.437, 12.146], [5.146, 10.075, 13.218], [5.403, 3.307, 6.674], [3.148, 7.397, 7.878], [1.824, 9.548, 8.202], [3.17, 6.574, 6.473], [3.683, 3.306, 8.652], [4.172, 9.455, 9.268], [8.378, 7.515, 13.096], [8.14, 2.269, 13.175], [9.466, 6.38, 11.019], [3.59, 3.265, 10.254], [1.515, 6.07, 14.64], [0.199, 6.823, 6.223], [8.494, 9.266, 6.795], [4.538, 7.1, 5.745], [6.724, 8.22, 5.224], [3.804, 1.698, 10.65], [3.508, 4.818, 13.415], [7.877, 6.436, 6.858], [0.592, 8.653, 8.789], [1.484, 5.992, 11.989], [10.077, 9.801, 9.273], [9.008, 0.413, 9.776], [0.439, 7.014, 11.305], [8.117, 0.628, 12.903], [7.638, 0.006, 9.033], [8.155, 6.327, 12.033], [4.479, 9.375, 14.542], [3.407, 5.007, 6.725], [8.854, 4.558, 8.653], [9.852, 7.759, 18.635], [5.357, 8.448, 6.162], [8.443, 4.867, 12.869], [4.016, 9.436, 6.504], [5.281, 9.125, 11.886], [8.147, 7.855, 6.013], [7.968, 3.675, 6.394], [6.979, 1.038, 6.686], [7.304, 10.127, 7.507], [3.047, 0.699, 11.703], [5.348, 5.768, 10.232], [4.066, 0.763, 12.963], [4.506, 4.257, 7.64], [0.11, 7.644, 7.625], [5.345, 5.358, 8.554], [6.639, 0.176, 13.366], [3.329, 9.028, 7.953], [9.567, 7.525, 5.245], [6.842, 2.643, 7.022], [6.779, 6.111, 11.052], [10.098, 3.045, 11.584], [2.887, 9.607, 11.329], [2.178, 2.364, 16.728], [4.623, 4.412, 10.825], [6.779, 3.334, 17.07], [4.413, 7.122, 10.49], [1.908, 5.215, 13.36], [5.523, 2.886, 19.022], [1.598, 1.346, 12.061], [10.788, 3.718, 24.615], [2.237, 5.982, 16.55], [10.858, 8.041, 20.815], [10.786, 10.408, 23.09], [5.537, 9.29, 22.802], [3.977, 10.531, 20.898], [5.567, 1.519, 20.595], [5.536, 6.568, 22.603], [5.537, 4.038, 22.793], [7.284, 3.719, 24.613], [3.761, 5.409, 20.965], [9.036, 9.293, 22.797], [3.829, 4.137, 19.334], [7.286, 5.157, 23.083], [10.789, 6.524, 24.555], [10.784, 1.275, 24.567], [10.491, 2.723, 20.582], [2.035, 9.288, 22.798], [10.835, 5.464, 20.604], [2.13, 8.397, 18.975], [2.036, 7.816, 24.187], [2.752, 5.822, 18.617], [5.625, 6.88, 20.429], [9.037, 4.043, 22.801], [7.46, 7.966, 20.182], [8.808, 5.374, 18.817], [9.143, 10.344, 13.882], [5.448, 1.755, 17.269], [5.544, 1.317, 22.606], [9.036, 6.57, 22.6], [3.783, 8.964, 24.617], [5.581, 0.33, 18.913], [2.048, 0.353, 19.208], [7.202, 0.221, 21.024], [7.188, 4.16, 19.229], [2.036, 2.569, 24.192], [9.194, 6.807, 20.421], [5.536, 7.817, 24.19], [7.316, 2.772, 20.707], [8.882, 10.431, 19.108], [10.789, 5.155, 23.084], [3.787, 6.521, 24.559], [2.041, 6.565, 22.601], [10.785, 8.965, 24.614], [3.786, 10.402, 23.089], [0.388, 9.494, 19.278], [7.286, 6.525, 24.558], [7.287, 8.966, 24.616], [9.038, 1.323, 22.606], [1.862, 1.818, 20.566], [2.038, 4.036, 22.797], [10.415, 10.389, 17.205], [3.788, 3.716, 24.614], [3.787, 5.154, 23.084], [9.036, 7.82, 24.185], [5.538, 2.571, 24.188], [3.789, 1.274, 24.558], [8.897, 1.435, 20.556], [2.033, 1.316, 22.609], [7.328, 5.489, 20.931], [3.485, 2.423, 17.772], [7.287, 10.408, 23.091], [10.588, 4.033, 18.85], [10.707, 0.23, 20.949], [8.438, 5.408, 16.006], [9.037, 2.57, 24.192], [1.921, 3.574, 19.485], [8.896, 2.622, 18.635], [7.291, 1.276, 24.566], [9.878, 7.752, 15.604], [3.783, 2.617, 20.792], [2.096, 6.796, 20.378], [1.236, 9.373, 14.525], [0.301, 8.281, 12.305], [3.737, 9.463, 19.289], [1.243, 3.726, 13.316], [2.081, 3.581, 10.783], [3.855, 10.014, 17.306], [2.914, 9.646, 15.668], [7.661, 7.923, 17.309], [9.193, 1.223, 17.2], [9.055, 2.303, 15.658], [4.829, 2.299, 15.466], [4.397, 4.121, 14.94], [4.249, 5.478, 16.151], [3.806, 7.944, 20.685], [7.359, 0.503, 17.103], [6.18, 4.307, 14.328], [0.41, 5.532, 17.369], [7.133, 9.364, 18.647], [9.138, 6.805, 17.028], [2.454, 3.749, 15.885], [0.697, 2.531, 17.456], [2.248, 0.988, 15.86], [7.724, 3.733, 15.353], [5.589, 5.419, 19.048], [5.342, 8.351, 18.899], [2.484, 7.977, 16.352], [10.093, 8.705, 13.968]]}, "run_times": ["melt and quench of 2 cells with the learned potential PET-MAD, 64 runs (171 atoms): 3,361 to 6,929 s each on 4 vCPUs (AMD EPYC, Intel Xeon).", "r²SCAN relaxation, 128 runs (171 atoms): 155 to 892 s each on 16 vCPUs (AMD EPYC, Intel Xeon).", "HSE06 single point, 4 runs (171 atoms): 633 to 824 s each on 16 vCPUs (AMD EPYC, Intel Xeon)."]}